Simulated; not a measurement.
{"formula": "Ba2SrTeO6", "space_group": "R-3", "property": "Seebeck coefficient against doping and temperature", "of": {"carriers": "holes"}, "method": {"name": "Boltzmann equation at a constant relaxation time, on HSE06's bands with spin–orbit coupling, as our own script fitted them to its levels and r²SCAN's", "program": "The DFT code and BoltzTraP2 26.3.1"}, "notes": ["BoltzTraP2 interpolated the bands from 265 k-points that symmetry leaves distinct, and misses further points near the edges by about 1 meV.", "Each mass is that of one parabolic band with as many holes and the same conductivity or Seebeck coefficient.", "The values without an axis are for grains of all orientations side by side.", "While one sign of carrier conducts, the coefficient depends on how the relaxation time changes with energy, and not on its length. The second set of values has scattering in proportion to the density of states, which in doped crystals missed measurements by more, nearly always falling short, and sometimes had the wrong sign.", "Doping only moves the Fermi level in the static crystal's bands, which is crude at 10²¹ per cm³. Phonon drag and polarons are left out, and whether the crystal can be so doped or so heated isn't calculated.", "The remaining notes are on the crystal's structure and ground state.", "The gap in r²SCAN is typically 20 to 30% too narrow, by our tests."], "caution": "Some of these results are doubtful; see the notes after them.", "structure": {"cell": {"a": 6.113, "c": 14.745}, "sites": [["Ba", "6c", 0, 0, 0.2516], ["Sr", "3a", 0, 0, 0], ["Te", "3b", 0, 0, 0.5], ["O", "18f", 0.0399, 0.4721, 0.2422]], "relaxed_in": "r²SCAN", "starting_structure": "a calculated one from the Materials Project"}, "values": {"net_doping_per_cm3": [1e+18, 1e+19, 1e+20, 1e+21], "seebeck_coefficient_microvolt_per_K": {"300 K": [776, 578, 381, 190], "600 K": [842, 644, 446, 248], "900 K": [881, 683, 484, 287]}, "seebeck_coefficient_with_scattering_by_density_of_states_microvolt_per_K": {"300 K": [714, 516, 320, 137], "600 K": [810, 612, 415, 223], "900 K": [872, 674, 476, 282]}, "seebeck_coefficient_by_axis_microvolt_per_K": {"a": {"300 K": [776, 578, 381, 190], "600 K": [840, 641, 443, 245], "900 K": [878, 679, 481, 283]}, "c": {"300 K": [776, 578, 381, 190], "600 K": [847, 649, 450, 254], "900 K": [887, 689, 490, 293]}}, "conductivity_over_relaxation_time_1e18_per_ohm_m_s": {"300 K": [0.0073, 0.073, 0.73, 6.9], "600 K": [0.0054, 0.054, 0.54, 5.1], "900 K": [0.0044, 0.044, 0.44, 4.3]}, "conductivity_over_relaxation_time_by_axis_1e18_per_ohm_m_s": {"a": {"300 K": [0.0072, 0.072, 0.71, 6.8], "600 K": [0.0053, 0.053, 0.52, 5.0], "900 K": [0.0042, 0.042, 0.42, 4.1]}, "c": {"300 K": [0.0076, 0.076, 0.75, 7.2], "600 K": [0.0057, 0.057, 0.57, 5.4], "900 K": [0.0048, 0.048, 0.48, 4.7]}}, "fermi_level_below_the_valence_band_top_eV": {"300 K": [-0.17, -0.11, -0.05, 0.02], "600 K": [-0.4, -0.28, -0.16, -0.04], "900 K": [-0.65, -0.47, -0.29, -0.1]}, "conductivity_mass_in_electron_masses": {"300 K": [3.9, 3.9, 3.9, 4.1], "600 K": [5.2, 5.2, 5.2, 5.5], "900 K": [6.4, 6.4, 6.4, 6.6]}, "seebeck_mass_in_electron_masses": {"300 K": [8.9, 8.9, 8.9, 8.8], "600 K": [7.4, 7.5, 7.4, 7.2], "900 K": [6.7, 6.7, 6.7, 6.6]}, "highest_power_factor_over_relaxation_time_1e10_W_per_m_K2_s": {"300 K": 25, "600 K": 32, "900 K": 35}, "doping_at_that_power_factor_per_cm3": {"300 K": 1e+21, "600 K": 1e+21, "900 K": 1e+21}, "seebeck_coefficient_at_that_power_factor_microvolt_per_K": {"300 K": 190, "600 K": 248, "900 K": 287}, "gap_of_these_bands_eV": 5.29}, "ground_state": {"method": "r²SCAN", "program": "dft", "energy_above_hull_meV_per_atom": 0, "magnetic_order": "none"}, "notes_on_the_results": {"notes": ["The bands are r²SCAN's, corrected by a fit to HSE06's own levels at 52 k-points. Near the edges the fit misses a point that is left out of it by about 2 meV, on average.", "The bands have a gap of 5.29 eV, against a gap of 4.27 eV in r²SCAN with spin–orbit coupling.", "Within 0.3 eV of their top, the valence bands have maxima at the zone-boundary point k = (0, 0.5, 1) (3 valleys), at Γ (one valley, 0.13 eV lower) and at Γ (one valley, 0.14 eV lower). Here k is in the reciprocal axes of the conventional cell. Valleys with a barrier of under 15 meV between them count as one.", "The highest power factor is sought among the dopings of 10¹⁷ to 10²¹ per cm³ that give the coefficient the carriers' own sign, and leave the Fermi level within 0.5 eV of the gap. At 300, 600 and 900 K it is still rising at one of those limits."], "on_the_method": {"known_error": "In our only tests with gaps over 1 eV in r²SCAN, on three oxides and TiCoSb, whose gaps reach 2.2 eV, it fell short of all 14 measured coefficients, typically by a third."}}, "run_times": {"this_property": ["r²SCAN+SOC single point with band energies, 6 runs (10 atoms, 4×4×4 k-mesh): from 8 s (bands at 6 k-points) to 28 s (bands at 110 k-points) on 16 vCPUs (AMD EPYC), summing to 83 s.", "Gaussian-process model of a hybrid's correction to the bands, 3 runs: 2 to 3 s each on 4 vCPUs (AMD EPYC), summing to 7 s.", "HSE06+SOC single point with band energies, 2 runs (10 atoms, 3×3×3 k-mesh, light settings): 54 s (bands at 20 k-points) and 1.7 min (bands at 26 k-points) on 16 vCPUs (AMD EPYC).", "BoltzTraP2, band interpolation and Boltzmann transport (10 atoms, 10 bands, 265 irreducible k-points): 4 s on 4 vCPUs (AMD EPYC).", "BoltzTraP2, band interpolation and search for valleys (10 atoms, 10 bands, 265 irreducible k-points): 2 s on 4 vCPUs (AMD EPYC).", "Together these used 65 vCPU-minutes."]}}